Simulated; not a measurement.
{"formula": "LiNb3O8", "space_group": "Cmcm", "property": "point defect", "of": {"defect": "N on O's site", "site": ["O", "4c", 0, 0.788, 0.25]}, "method": {"name": "r²SCAN supercell at one k-point, searched from several starting structures in PBEsol, relaxed in VASP, given its energies by single points in our DFT code, corrected for its size, and set against HSE06's band edges", "program": "VASP 6.6.1 for the supercells' structures, with our DFT code for their energies, our DFT code for the band edges and the permittivity, and pydefect 0.10.1 for the correction", "known_error": "Twenty-four acceptors' levels were 0.26 eV from measured ones on average, and mostly too deep; formation energies were 0.5 eV off for Schottky and Frenkel pairs, nearly all in halides, and a like calculation of neutral oxygen vacancies was 0.8 eV off. All those tests but the oxygen vacancies' had VASP's energies for the supercells, and not our DFT code's. The cells weren't relaxed again in our DFT code, which would usually change the energies only slightly. A capture's relaxation and emission peak are more sensitive to that."}, "notes": ["N₂ and O₂ are taken as no richer than at 1000 K and 1 bar, and all else is at 0 K.", "Each charge's spin was chosen at a k-point that splits degenerate levels, and in PBEsol unless another came close there, so a higher one may be the true one. Only the nearest neighbours are listed, so longer bonds may be left out. In such a compound of Nb, HSE06's gap may be too wide as well as too narrow, and the levels' depths err with it. The edges' error also passes into the formation energies of charged states, and of those with a shallow or localised carrier.", "The remaining notes are on the crystal's structure and ground state.", "In a wide-gap oxide of Ti, V, Nb, Ta, Mo or W, the gap in r²SCAN is typically 0 to 15% below the measured edge of absorption, by our tests."], "values": {"host_band_gap_eV": 4.15, "stable_charges": null, "transition_levels": [{"charges": "+1/0", "above_valence_band_eV": null, "below_conduction_band_eV": null}, {"charges": "0/-1", "above_valence_band_eV": null, "below_conduction_band_eV": null}], "formation_energy_with_fermi_level_at_valence_band_top_eV": {"+1": null, "0": 3.16, "-1": 4.72}, "formation_energy_with_fermi_level_in_mid_gap_eV": 2.65, "growth_for_these_energies": {"favours_the_defect": "most", "chemical_potentials_from_elements_at_0_K_eV": {"N": -1.03, "O": -3.2}, "in_equilibrium_with": ["the phases into which the crystal would decompose, in its place", "N₂ gas at 1000 K and 1 bar", "solid Nb₂O₅ from the Materials Project", "solid Nb₁₂O₂₉ from the Materials Project"]}, "unpaired_electrons": {"+1": null, "0": 1, "-1": 0}, "capture_of_a_carrier": {"charge_before": 0, "captures": "electron", "zero_phonon_line_eV": 2.59, "relaxation_energy_eV": 0.9, "mean_phonon_energy_meV": 68, "huang_rhys_factor": null, "classical_barrier_to_nonradiative_capture_eV": null, "emission_peak_if_radiative_eV": 1.69, "emission_width_at_300_K_eV": 0.63}}, "structure": {"cell": {"a": 3.804, "b": 20.675, "c": 8.832}, "sites": [["Li", "4c", 0, 0.0139, 0.25], ["Nb", "4c", 0, 0.2596, 0.25], ["Nb", "8f", 0, 0.1274, 0.5562], ["O", "4c", 0, 0.788, 0.25], ["O", "4c", 0, 0.9208, 0.25], ["O", "8f", 0, 0.0645, 0.0746], ["O", "8f", 0, 0.2039, 0.0919], ["O", "8f", 0, 0.3469, 0.0909]], "relaxed_in": "r²SCAN", "starting_structure": "a guess, made by putting other elements into another crystal's structure, and relaxing or resizing it with learned potentials"}, "ground_state": {"method": "r²SCAN", "program": "our DFT code", "energy_above_hull_meV_per_atom": 36, "magnetic_order": "none"}, "notes_on_the_results": {"notes": ["Charges from +1 to −1 were calculated, in a supercell of 72 atoms whose images lie 9.6 Å apart. There, at one mean-value k-point, away from Γ, VASP relaxed twelve defect structures with PBEsol, and then, with r²SCAN, the best at each charge that the defect held. A relaxation stops, often at its first step in the second functional, once it is predicted to gain under 4 meV more in the first or 8 meV in the second, and that gain is counted. One that runs out of steps may have up to 50 meV left. The size correction (after Kumagai and Oba) uses a static permittivity of 7 to 22 by axis. Of three sites it is on the one that is lowest at a charge of −1, by 0.57 and 1.13 eV in PBEsol. Its other charges were started only there, and on another site its levels may differ. Of the five sites that O has, only three were calculated.", "Aligned by the mean electrostatic potential, HSE06's valence-band top lies 0.70 eV below r²SCAN's, and its conduction-band bottom 0.36 eV above r²SCAN's, whose gap is 3.09 eV with the supercell's settings. Unless it is said below, a deep level stays put while those edges move, so its depth changes by that edge's shift.", "The formation energies and levels are from single points in our DFT code with r²SCAN, at the same k-point, on the structures that VASP relaxed: the perfect cell's and the defect's at charges of +1, 0 and −1. The elements' energies are our DFT code's too, as the chemical potentials are. The structures, the spins, the orbitals that decide which states count and the relaxation that follows a capture are VASP's. So are r²SCAN's own gap and band edges above.", "At a charge of −1, it has 2 Nb at 1.95 Å, where O had 2 Nb at 1.99 Å. At a charge of 0, with one unpaired electron and 52% of the atoms' spin on one N, it has 2 Nb at 2.02 Å, where O had 2 Nb at 1.99 Å. At a charge of +1, with two unpaired electrons and 53% of the atoms' spin on one N, it has 2 Nb at 2.08 Å, where O had 2 Nb at 1.99 Å.", "These energies put the crystal 22 meV per atom above its competing phases of other formulas, which is within the functional's error, so it is taken as level with them, which narrows the chemical potentials' range or fixes them.", "At a charge of 0 the defect can capture an electron from the conduction-band bottom, which frees 2.59 eV. The atoms then move, by 1.7 amu^½ Å in mass-weighted distance, and give 0.90 eV to phonons, so the emission peaks at 1.69 eV. Of that relaxation, 0.34 eV is the correction for the cell's size, mostly for the ions' polarisation beyond it. The motion and its forces are only those within the cell. By the forces that set off that motion, the phonons' mean energy is 68 meV. That makes the band 0.58 eV wide at half its height in the cold, and 0.63 eV at 300 K. The classical barrier to capture and the Huang–Rhys factor are too sensitive to the small forces that were left on the initial structure to be given. Any error in HSE06's gap passes into these energies. Stiff modes rule the phonons' mean energy, so a Huang–Rhys factor made from it would be a lower bound. In our tests in GaN, this method's emission peaks were 0.15 to 0.9 eV too low.", "With two or more holes, this defect may have a lower structure than the search found, since the atoms around it can then bond or move in more ways than were tried. So the values that this is likeliest to change aren't given, and the others are for the structures that were found.", "The remaining notes are on the crystal's structure and ground state.", "The crystal lies 36 meV per atom above another structure of this formula, a measured one (COD 9015591) in space group P2_1/c."]}, "run_times": {"this_property": ["Our DFT code, r²SCAN single point (24 atoms, 36 k-points): 11 s on 4 vCPUs (AMD EPYC).", "Our DFT code, HSE06 single point with band energies (24 atoms, 36 k-points, bands at 1 k-point): 84 s on 16 vCPUs (AMD EPYC).", "Our DFT code, r²SCAN single point with band energies (24 atoms, 80 k-points, bands at 4 k-points): 22 s on 4 vCPUs (AMD EPYC).", "Our DFT code, r²SCAN DFPT Γ-point phonons, permittivity and Born charges with their ground state (24 atoms, 36 k-points, further k-points of its own for the field's response): 49 s on 16 vCPUs (AMD EPYC).", "pydefect, finite-size charge corrections, 14 runs: 2 to 3 s each on 4 vCPUs (Intel Xeon), summing to 31 s.", "Our DFT code, r²SCAN single point, 4 runs (72 atoms, 1 k-point): from 17 s to 3.1 min (spin-polarised, charged cell) on 4 vCPUs (Intel Xeon), summing to 6.5 min.", "Its runs, timed or not, include those on the perfect crystal, and any on an element, but not those behind its hull of competing phases."]}}